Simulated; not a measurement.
{"formula": "MgZn3Se4", "space_group": "P-43m", "property": "orbital make-up of the electronic states", "method": {"name": "r²SCAN, with Löwdin's projections of the states", "program": "our DFT code", "known_error": "In our tests on 61 crystals, our DFT code and VASP agreed within 0.05 eV on a centre and 1 point on a share nine times in ten, but another choice of orbitals often changes a share by 10 to 60% of itself, and typically moves a centre by 0.1 eV, or by 0.3 for an early metal's d and 0.7 for a metal's p."}, "notes": ["Our DFT code projects the states on free atoms' orbitals, made orthogonal by Löwdin's method, and our own script averages over energy, so counts and shares are approximate.", "A shell's centre is the mean energy of the middle 80% of its filled states, over all its element's atoms, and its marks are the means around their 10% and 90% points. Its count includes its share of the bonds, so a formally empty shell has one too.", "In our tests against measurement (in arXiv:1505.05245 and arXiv:2007.11150), r²SCAN put the d states of Zn and Cd 1.6 to 3.2 eV too high.", "Energies are from the valence-band top, and states are counted down to −17 eV. A shell may have gaps between its marks, so its centre is a mean and needn't be a level. Weight in a distant band can pull a mark far out, and the centre too.", "The shares of the highest filled and the lowest empty state are means over any states that are degenerate with them. Those within 0.3 eV can differ, since a flatter band nearby can outweigh that state.", "These states are calculated without spin–orbit coupling, which would split Se 4p.", "The remaining notes are on the crystal's structure and ground state.", "The gap in r²SCAN is typically 20 to 30% too narrow, by our tests."], "caution": "Some of these results are doubtful; see the notes after them.", "values": {"filled_shells": {"Zn 3d": {"electrons_per_atom": 10.0, "centre_eV": -6.18, "lower_mark_eV": -6.4, "upper_mark_eV": -5.8}, "Se 4p": {"electrons_per_atom": 5.2, "centre_eV": -2.14, "lower_mark_eV": -4.8, "upper_mark_eV": -0.7}}, "shares_within_0.3_eV_of_the_valence_band_top_percent": {"Se 4p": 92, "Zn 3d": 5, "the rest": 3}, "shares_within_0.3_eV_of_the_conduction_band_bottom_percent": {"Se 4p": 8, "the rest": 92}, "shares_of_the_highest_filled_state_percent": {"Se 4p": 93, "Zn 3d": 6, "the rest": 2}, "shares_of_the_lowest_empty_state_percent": {"Se 4p": 2, "the rest": 98}}, "structure": {"cell": {"a": 5.738}, "sites": [["Mg", "1a", 0, 0, 0], ["Zn", "3c", 0, 0.5, 0.5], ["Se", "4e", 0.2562, 0.2562, 0.2562]], "relaxed_in": "r²SCAN", "starting_structure": "an ordered model of a disordered alloy, made by putting other elements into a structure from the Materials Project or the Crystallography Open Database and relaxing it with the learned potential PET-OMat"}, "ground_state": {"method": "r²SCAN", "program": "our DFT code", "energy_above_hull_meV_per_atom": 14, "magnetic_order": "none"}, "notes_on_the_results": {"notes": ["At the conduction-band bottom the band is so light that few k-points lie near it, so the shares within 0.3 eV of it may be off by 10 points.", "The rest of the states lies in shells that aren't named, such as most elements' outer s, or in no orbital, as between the atoms. At the conduction-band bottom it is so large that the named shells are a poor description. Most metals' empty p shells aren't projected on, so their neighbours' counts and shares take in part of that weight."]}, "run_times": {"this_property": ["Our DFT code, r²SCAN single point with density of states (8 atoms, 5×5×5 k-mesh, 10×10×10 k-mesh for the density of states): 21 s on 4 vCPUs (AMD EPYC)."]}}